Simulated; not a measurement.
{"formula": "CsCdCl3", "space_group": "P6_3/mmc", "property": "Bader charges", "method": {"name": "r²SCAN+rVV10, with Bader's analysis of the density", "program": "our DFT code", "known_error": "In our tests on over 100 crystals, our DFT code's and VASP's mean charges of an element differed by 0.01 e in the median, and by about 0.3 e at most, in perchlorates, where our DFT code's match a calculation with all the electrons."}, "notes": ["A Bader charge is not an oxidation state: in a salt it's usually smaller, and in an alloy it also counts how the atoms share the space.", "Our own script averages the atoms' charges, and gives any maximum of the density on a bond between two like atoms of a non-metal or metalloid to those atoms.", "The remaining notes are on the crystal's structure and ground state.", "The gap of a halide in r²SCAN+rVV10 is typically 25 to 35% too narrow, by our tests."], "structure": {"cell": {"a": 7.378, "c": 18.387}, "sites": [["Cs", "2b", 0, 0, 0.25], ["Cs", "4f", "1/3", "2/3", 0.0858], ["Cd", "2a", 0, 0, 0], ["Cd", "4f", "1/3", "2/3", 0.6613], ["Cl", "6h", 0.5039, 0.0078, 0.25], ["Cl", "12k", 0.1659, 0.3318, 0.582]], "relaxed_in": "r²SCAN+rVV10", "starting_structure": "a measured one from the Crystallography Open Database"}, "values": {"mean_charges_e": {"Cs": 0.88, "Cd": 1.22, "Cl": -0.7}, "mean_basin_volumes_Å3": {"Cs": 37.5, "Cd": 15.3, "Cl": 30.6}}, "ground_state": {"method": "r²SCAN+rVV10", "program": "our DFT code", "energy_above_hull_meV_per_atom": 0, "magnetic_order": "none"}, "run_times": {"this_property": ["Our DFT code, r²SCAN+rVV10 single point with Bader charges (30 atoms, 50 k-points): 12 s on 16 vCPUs (AMD EPYC)."]}}